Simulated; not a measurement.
{"title": "A matched pair for the selective deposition of Mo: MoO₂Br₂, with BuSH as the inhibitor, on TiN(100) and on SiO₂", "precursor": "MoO₂Br₂ [dibromodioxomolybdenum]", "inhibitor": "BuSH [butanethiol]", "co-reactant": "H₂ [hydrogen]", "series": ["Selective deposition: each precursor, after BuSH [butanethiol], on two surfaces. The first is bare TiN(100), and the second is amorphous SiO₂ with 4.1 OH per nm²", "Selective deposition: MoO₂Br₂ [dibromodioxomolybdenum], after each inhibitor, on two surfaces. The first is bare TiN(100), and the second is amorphous SiO₂ with 4.1 OH per nm²"], "method": "Plane-wave PAW DFT, on periodic slabs. Learned potentials quenched any glass and proposed the poses and paths, and r²SCAN+rVV10 refined the lowest, so it gives the structures, bond lengths and charges. The other functionals' energies are single points on those structures, with hybrids only where the slab has a gap. A lower pose or path may exist, and only a few sorts of first reaction were searched. On a layer those were up to three sorts at what is left of the surface, and one attack on the inhibitor.", "known_errors": "Such calculations failed our test of whether they predict a measured selectivity. A kinetic rule, which we fixed beforehand, turned their energies into a call of growth on one surface, on the other, or with no selectivity. It was right for 22 of 50 published cases (44%), where always saying “no selectivity” is right for 25. Of the 25 selective cases it got 6 and had 3 backwards, and it called 9 of the other 25 selective. Where all the functionals agreed it was right for 19 of 38. On 24 further cases it got 11, as does that same guess. This tests the slabs, the energies and that rule together, and says nothing of any one energy's accuracy. The simpler comparisons of rates that are given here weren't tested themselves, and neither they nor the methods' agreement should be read as a forecast of whether or where a film grows. Each surface is one small, ideal patch, which is taken to stay as it is. A rate is that of the most reactive site that was found, however scarce, so a face with few such sites can seem as reactive as one with many. Steps, grain boundaries, dirt, later reactions, the precursor's decomposition in the gas and the growth of nuclei are left out, so a ratio of first steps' rates isn't a film's selectivity. This method's transition states missed our check against measurements: r²SCAN+rVV10 put 18 of 19, mostly of small molecules on silicon and metals, lower against the gas than experiments do, and was off by 0.38 eV on average (76% of their mean size, or 3.7 decades in a rate at 250 °C), and rev-vdW-DF2 by 0.30 eV (59%). A second check judged r²SCAN+rVV10's mean errors by pass marks that we fixed beforehand. Its measurements are mostly of small molecules, and its desorptions mostly of weakly bound ones, near 200 K. The 55 free-energy barriers to desorption from metals were 22% off, mostly too high, which passes, but is no better than guessing one value for all (rev-vdW-DF2 was 30% off, mostly too low, and misses). Without Au and Ag r²SCAN+rVV10's error is 32%, which would miss. The 31 on bare oxides and graphite were 18% off, which passes (rev-vdW-DF2 was 29% off, and misses). The 20 prefactors of desorption were 1.5 decades off, mostly too high, which only just passes, but is no better than guessing one value for all. The 16 free-energy barriers to a first reaction on metals were 26% off, mostly too low, which misses (rev-vdW-DF2 was 26% off, mostly too low, and misses). The 14 free-energy barriers to a layer's decomposition on metals were 51% off, mostly too high, which misses, and is no better than guessing one value for all (rev-vdW-DF2 was 50% off, and misses). The worst was four times too high, in a perfect layer that left its fragments no free site, and 3 more layers gave no value. The 10 chances that a precursor reacts at a collision were 4.2 decades off, too high in 8, which misses, and is no better than guessing one value for all (rev-vdW-DF2 was 4.0 decades off, too high in 8, and misses). About half of those references are our estimates from the dose that saturates a face, whereas the calculation is for its best site. The 12 chances that H₂ or CH₄ reacts at a collision with a metal were 1.6 decades off, too high in 12, which passes (rev-vdW-DF2 was 1.0 decades off, too high in 10, and passes). The 43 full layers' densities were 27% off, which misses. On metals the outcome was right for 42 of 43 molecules that react on heating, and 18 of 27 that leave whole, which misses. Another 5 of its slowest cases hadn't ended. No rate was checked for a precursor of Mo, Ru or Hf, on a native oxide, or for any precursor on a layer. The SiO₂ slab isn't in its lowest form. The values here count from the slab as it was prepared, unless they say otherwise.", "definitions": "Energies are electronic ones, in eV, with no zero-point term. A binding energy, a top and a reaction energy count from the surface and the molecule apart, and are negative where they lie lower. A reaction's top is its highest saddle, or what stands in for one, and its products may lie higher still. Its barrier is that top above the whole molecule's bound state, as it's given. No barrier was searched between that state and the gas or a path's start, so the desorption barrier is taken as the binding's size. A reaction's values are those of the site where its path was followed, and its product may lie lower at another. A table of the fastest reaction's rates takes each method's own fastest at each temperature. But on a layer each reaction's way in from the gas was followed too, and gives the top where it's the harder step. A layer's loss counts from the intact layer, with any co-reactant apart. It's that of one of the better-held molecules, so a weaker one may go sooner, and the last ones later. A method that has no value for it is given r²SCAN+rVV10's in the fates. Those and the uptakes are a freshly dosed layer's, before any co-reactant. A star marks what is bound to the surface, and ·H a molecule or ligand that has taken up a hydrogen.", "rates": {"about": "Rates are by transition-state theory, from each named method's energies on r²SCAN+rVV10's structures, with a value for each temperature. The spread is the range of the methods' logarithms. rev-vdW-DF2 and optB88-vdW are close kin, so their agreement shows little. Gases are ideal, with their translation, rigid rotation, symmetry number and spin. Calculated vibrations are r²SCAN+rVV10's harmonic ones, of the whole molecule and of the surface's light atoms that it engages. A small imaginary one counts as real, and any under 50 cm⁻¹ is raised to that. Vibrations from the clean face are r²SCAN+rVV10's harmonic ones for the same sort of state without the inhibitor, so they leave out any entropy that crowding takes. Estimated vibrations come from a rule of ours, which turns a gas's rigid motions into soft vibrations and is fitted to calculated ones, so their prefactors are only typical ones. On 919 calculated states, most of them outside that fit, it misses the free energy's thermal part by 12% on average (about 13-fold in a rate at 280 °C), and by far more with bulky ligands, so it's shifted to match a like calculated state where there is one. Every site is taken to cover 0.2 nm², to match the calculated one, to ignore its neighbours and to trap each molecule that strikes it while it's empty. Desorption follows from that by detailed balance. “At once” marks a constant over kT/h, about 10¹³ s⁻¹, where this theory fails and no spread is given. A reaction's rate is how fast an unreacted site is converted for good, if that were its only reaction. A product can fall back until its by-product leaves, or until a further step uses it up, which is assumed to take a second. Only the time that a site spends unreacted is counted, so a rate can exceed that step's. A layer's group that leaves as a molecule counts as lost only once it's in the gas. An H atom that splits off an arriving molecule on a metal is assumed not to return. The rate includes the wait for a molecule, so it can't exceed the collisions, and methods that all reach that limit may still differ on the barrier. Tunnelling, other conformers and a weakly bound molecule's free gliding are left out, so the spread isn't the whole error. These are single steps on an ideal face, and not rates of growth.", "celsius": [250, 400, 550], "pressures_Pa": {"precursor": 10, "inhibitor": 100, "co-reactant": 100}}, "surfaces": {"TiN(100)": {"is": "bare TiN(100)", "work_function_eV": {"r²SCAN+rVV10": 2.79}}, "SiO₂": {"is": "amorphous SiO₂ with 4.1 OH per nm²", "note": "This is one patch of 1.5 nm² of one glass, whose sites differ from each other and from other patches'. It has strained small rings, and hollows about 5 Å deep.", "slab's_band_edges_from_the_vacuum_eV": {"r²SCAN+rVV10": {"highest_filled": -8.15, "lowest_empty": -1.93}, "HSE06-D3(BJ)": {"highest_filled": -9.09, "lowest_empty": -1.75}}}}, "precursor_on_the_clean_surfaces": {"TiN(100)": {"cell": "1.16 nm², 104 atoms before the gas, 3×3 k-points and 540 eV", "whole_molecule": {"held_by": "2 bonds between its O and the face's Ti, 1 bond between its Mo and the face's N and 2 bonds between its Br and the face's Ti", "shortest_distances_Å": {"its O to the face's Ti": 1.9, "its Mo to the face's N": 2.03, "its Br to the face's Ti": 2.62}, "its_most_stretched_bond": "Mo–Br, by 12%", "bader_charge_of_the_bound_molecule_e": -1.55, "binding_energy_eV": {"r²SCAN+rVV10": -4.87, "rev-vdW-DF2": -4.15, "optB88-vdW": -4.35, "spread": "0.72 eV (15%)"}, "vibrations": "calculated", "desorption": {"log10_prefactor_per_second_at_400_C": 18.5, "log10_rate_constant_per_second": {"r²SCAN+rVV10": [-27.2, -17.0, -10.6], "rev-vdW-DF2": [-20.3, -11.6, -6.2], "optB88-vdW": [-22.2, -13.1, -7.4], "spread": [6.9, 4.4]}}}, "fastest_reaction_by_r²SCAN+rVV10_at_400_C": {"equation": "MoO₂Br₂ → MoO₂Br* + Br*", "doubts": ["Some of these results are doubtful; see the notes after them."], "sort": "scission of its Mo–Br bond", "lengths_at_its_top_Å": {"Mo–Br, parting": 4.06}, "bader_charge_of_the_gas's_atoms_at_its_end_e": -1.63, "reaction_energy_eV": {"r²SCAN+rVV10": -4.33, "rev-vdW-DF2": -3.59, "optB88-vdW": -3.83, "spread": "0.74 eV (17%)"}, "vibrations": "calculated", "log10_prefactor_per_second_at_400_C": 12.6, "notes_on_the_results": {"doubts": ["By r²SCAN+rVV10 at 400 °C its product mostly falls back, so its rate rests on the assumed further step, and would be higher if that is quicker."]}}}, "SiO₂": {"cell": "1.45 nm², 101 atoms before the gas, 1×1 k-points and 540 eV", "whole_molecule": {"held_by": "2 hydrogen bonds between its O and the face's H", "shortest_distances_Å": {"its O to the face's H": 1.87}, "bader_charge_of_the_bound_molecule_e": 0.04, "binding_energy_eV": {"r²SCAN+rVV10": -0.89, "rev-vdW-DF2": -0.82, "optB88-vdW": -1.07, "HSE06-D3(BJ)": -1.15, "ωB97M-V": -0.86, "spread": "0.33 eV (37%)"}, "vibrations": "calculated", "desorption": {"log10_prefactor_per_second_at_400_C": 17.6, "log10_rate_constant_per_second": {"r²SCAN+rVV10": [10.3, 11.9, 12.9], "rev-vdW-DF2": [10.9, 12.4, "at once"], "optB88-vdW": [8.6, 10.6, 11.8], "HSE06-D3(BJ)": [7.8, 10.0, 11.4], "ωB97M-V": [10.6, 12.1, 13.1], "spread": [3.1, 2.4, null]}}}, "fastest_reaction_by_r²SCAN+rVV10_at_400_C": {"equation": "O–H* + MoO₂Br₂ → O–MoO₂Br* + HBr", "sort": "exchange of its Br with the face's O–H", "lengths_at_its_top_Å": {"O–H, parting": 1.15, "H–Br, forming": 1.75, "Mo–O, forming": 2.05}, "reaction_energy_with_the_by_product_in_the_gas_eV": {"r²SCAN+rVV10": 0.16, "rev-vdW-DF2": 0.26, "optB88-vdW": 0.13, "HSE06-D3(BJ)": 0.12, "ωB97M-V": 0.05, "spread": "0.21 eV (131%)"}, "desorption_barrier_of_the_by_product_eV": {"r²SCAN+rVV10": 0.38, "rev-vdW-DF2": 0.34, "optB88-vdW": 0.39, "HSE06-D3(BJ)": 0.4, "ωB97M-V": 0.32, "spread": "0.08 eV (21%)"}, "vibrations": "calculated", "log10_prefactor_per_second_at_400_C": 12.6}, "other_reactions": [{"equation": "O–H* + MoO₂Br₂ → O–MoOBr₂(OH)*", "r²SCAN+rVV10": {"reaction_energy_eV": -0.39}, "notes_on_the_results": {"doubts": ["At 400 °C its product mostly falls back."]}}]}}, "inhibitor_on_the_clean_surfaces": {"TiN(100)": {"cell": "1.16 nm², 104 atoms before the gas, 3×3 k-points and 510 eV", "whole_molecule": {"held_by": "1 bond between its S and the face's Ti", "shortest_distances_Å": {"its S to the face's Ti": 2.68}, "bader_charge_of_the_bound_molecule_e": -0.04, "binding_energy_eV": {"r²SCAN+rVV10": -1.06, "rev-vdW-DF2": -0.93, "optB88-vdW": -1.07, "spread": "0.14 eV (13%)"}, "vibrations": "calculated", "desorption": {"log10_prefactor_per_second_at_400_C": 17.3, "log10_rate_constant_per_second": {"r²SCAN+rVV10": [8.3, 10.3, 11.6], "rev-vdW-DF2": [9.6, 11.3, 12.4], "optB88-vdW": [8.2, 10.3, 11.5], "spread": [1.4, 1.0, 0.9]}}}, "fastest_reaction_by_r²SCAN+rVV10_at_400_C": {"equation": "BuSH → SBu* + H*, by S–H scission, with the H going to the face's N", "doubts": ["Some of these results are doubtful; see the notes after them."], "sort": "scission of its S–H bond at the face's N", "lengths_at_its_top_Å": {"S–H, parting": 1.55, "H–N, forming": 1.45}, "bader_charge_of_the_gas's_atoms_at_its_end_e": -0.27, "vibrations": "calculated and estimated", "log10_prefactor_per_second_at_400_C": 13.5, "notes_on_the_results": {"doubts": ["By r²SCAN+rVV10 at 400 °C its H could return within a second, so its rate holds only if that H is carried off."]}}, "other_reactions": [{"equation": "BuSH → SBu* + H*, by S–H scission, on the face's metal atoms"}, {"equation": "BuSH → SH* + C₄H₉*", "notes_on_the_results": {"doubts": ["At 400 °C its product mostly falls back."]}}]}, "SiO₂": {"cell": "1.45 nm², 101 atoms before the gas, 1×1 k-points and 540 eV", "whole_molecule": {"held_by": "2 hydrogen bonds between its S and the face's H", "shortest_distances_Å": {"its S to the face's H": 2.17}, "bader_charge_of_the_bound_molecule_e": 0.09, "binding_energy_eV": {"r²SCAN+rVV10": -0.94, "rev-vdW-DF2": -0.9, "optB88-vdW": -1.14, "HSE06-D3(BJ)": -1.03, "ωB97M-V": -0.94, "spread": "0.24 eV (26%)"}, "vibrations": "calculated", "desorption": {"log10_prefactor_per_second_at_400_C": 17.2, "log10_rate_constant_per_second": {"r²SCAN+rVV10": [9.5, 11.2, 12.3], "rev-vdW-DF2": [9.9, 11.6, 12.6], "optB88-vdW": [7.5, 9.7, 11.1], "HSE06-D3(BJ)": [8.6, 10.6, 11.8], "ωB97M-V": [9.5, 11.3, 12.3], "spread": [2.4, 1.9, 1.5]}}}, "fastest_reaction_by_r²SCAN+rVV10_at_400_C": {"equation": "OH* + BuSH → SBu* + H₂O", "sort": "condensation of its S–H with the face's O–H group", "lengths_at_its_top_Å": {"S–H, parting": 1.68, "Si–O, parting": 1.74, "H–O, forming": 1.16, "Si–S, forming": 2.47}, "desorption_barrier_of_the_by_product_eV": {"r²SCAN+rVV10": 0.2, "rev-vdW-DF2": 0.06, "optB88-vdW": 0.13, "HSE06-D3(BJ)": 0.06, "ωB97M-V": 0.17, "spread": "0.14 eV (70%)"}, "vibrations": "calculated", "log10_prefactor_per_second_at_400_C": 11.9}, "other_reactions": [{"equation": "BuSH → SBu* + H*, by S–H scission, opening one of the face's Si–O bonds", "notes_on_the_results": {"doubts": ["At 400 °C its product mostly falls back.", "A path with a saddle 0.12 eV lower was passed over, for its poorer product or its other stages."]}}]}}, "inhibitor_layers": {"TiN(100)": {"form": "a layer of C₄H₉S from BuSH, held by S–Ti bonds (BuSH → C₄H₉S* + ½ H₂)", "doubts": ["Some of these results are doubtful; see the notes after them."], "molecules_in_the_cell": 10, "molecules_per_nm2": 5.6, "height_Å": 7.6, "bonds_to_the_face": {"S–Ti": {"for_each_molecule": 1.8, "mean_Å": 2.59}}, "share_of_the_face_hidden_from_above": 1.0, "widest_opening_from_above_Å": 0.1, "widest_opening_with_one_missing_Å": 0.3, "energy_of_adding_the_first_eV": {"r²SCAN+rVV10": -1.57, "rev-vdW-DF2": -1.33, "optB88-vdW": -1.49, "spread": "0.24 eV (15%)"}, "loss_by_heat": {"equation": "C₄H₉S* → C₄H₉* + S*", "doubts": ["Like thiolates on this face pass their alkyl to a neighbour's S, over far lower tops. No such path was calculated here, so the layer may go sooner than this.", "Some of these results are doubtful; see the notes after them."], "reaction_energy_eV": {"r²SCAN+rVV10": 2.25, "rev-vdW-DF2": 2.47, "optB88-vdW": 2.38, "spread": "0.22 eV (10%)"}, "vibrations": "calculated and estimated", "notes_on_the_results": {"doubts": ["By r²SCAN+rVV10 at 400 °C its product mostly falls back, so its rate of crossing is an upper limit on its decomposing by this path.", "A stretch of its way has no located saddle, and a higher one may lie there.", "In C₄H₉S* → C₄H₉* + S* nothing was followed to the gas. Its products lie where the path ended, which may be far above their lowest places. So the molecule may decompose nearly as fast as it crosses that top.", "The layer is crowded, in that its weakest molecule gains up to 0.6 eV less than a lone one in r²SCAN+rVV10. Any one molecule's loss can relieve that, so a fast loss may only thin the layer."]}}, "loss_by_H₂": {"equation": "C₄H₉S* + H₂ → BuSH + H* (one of its paths)", "doubts": ["Some of these results are doubtful; see the notes after them."], "vibrations": "calculated", "notes_on_the_results": {"doubts": ["A stretch of its way has no located saddle, and a higher one may lie there.", "This is of H₂'s binding. No bound state of the whole molecule was found.", "The layer is crowded, in that its weakest molecule gains up to 0.6 eV less than a lone one in r²SCAN+rVV10. Any one molecule's loss can relieve that, so a fast loss may only thin the layer."]}}, "notes_on_the_results": {"doubts": ["The program warned of the cell with 8 molecules (density in vacuum).", "The program warned of the cell with 10 molecules (density in vacuum).", "The program warned of the cell with 11 molecules (density in vacuum)."]}}, "SiO₂": {"form": "a layer of C₄H₉S from BuSH, held by S–Si bonds, in place of some of the face's OH (BuSH + OH* → C₄H₉S* + H₂O)", "molecules_in_the_cell": 5, "molecules_per_nm2": 3.4, "height_Å": 3.5, "bonds_to_the_face": {"S–Si": {"for_each_molecule": 1.0, "mean_Å": 2.11}}, "share_of_the_face_hidden_from_above": 0.94, "widest_opening_from_above_Å": 1.6, "widest_opening_with_one_missing_Å": 2.4, "face's_protons_left_in_the_cell": {"O–H": 1}, "energy_of_adding_the_first_eV": {"r²SCAN+rVV10": 0.24, "rev-vdW-DF2": 0.19, "optB88-vdW": 0.06, "HSE06-D3(BJ)": 0.06, "ωB97M-V": 0.2, "spread": "0.18 eV (75%)"}, "notes_on_the_results": {"doubts": ["By r²SCAN+rVV10 this form wouldn't be taken up in 100 s at 100 Pa and then stay for a second, between 100 and 300 °C, so the layer may not form.", "At 200 °C, with the inhibitor at 100 Pa and what it gives off at 0.1 Pa, this layer's free energy is about 1.7 eV a cell above that of the clean face, by r²SCAN+rVV10 and a lone molecule's thermal terms. So it would fill only with more of the inhibitor, or less of that gas."]}}}, "precursor_on_a_full_layer": {"TiN(100)": {"cell": "1.78 nm², with 300 atoms in the slab and its layer, 2×2 k-points and a cutoff of 540 eV", "whole_molecule": {"held_by": "no bond or hydrogen bond, going by distances", "shortest_distances_Å": {"its O to an inhibitor's H": 2.49}, "height_of_its_Mo_above_the_undisturbed_layer's_highest_heavy_atom_Å": 3.1, "bader_charge_of_the_bound_molecule_e": -0.22, "binding_energy_eV": {"r²SCAN+rVV10": -0.41, "rev-vdW-DF2": -0.34, "optB88-vdW": -0.47, "spread": "0.13 eV (32%)"}, "vibrations": "estimated", "desorption": {"log10_rate_constant_per_second": {"r²SCAN+rVV10": ["at once", "at once", "at once"], "rev-vdW-DF2": ["at once", "at once", "at once"], "optB88-vdW": ["at once", "at once", "at once"]}}}, "notes_on_the_results": {"doubts": ["The search met a form of the layer that lies 0.61 eV below the one that it was given, and its energies count from that."]}}, "SiO₂": "It wasn't calculated, since this layer isn't shown to stay at any of these temperatures, by any of the methods."}, "precursor_on_a_layer_with_one_molecule_missing": {"TiN(100)": {"cell": "1.78 nm², with 286 atoms in the slab and its layer, 2×2 k-points and a cutoff of 540 eV", "doubts": ["Some of these results are doubtful; see the notes after them."], "whole_molecule": {"held_by": "no bond or hydrogen bond, going by distances", "shortest_distances_Å": {"its Mo to an inhibitor's H": 3.09}, "height_of_its_Mo_above_the_undisturbed_layer's_highest_heavy_atom_Å": 2.0, "bader_charge_of_the_bound_molecule_e": -0.24, "binding_energy_eV": {"r²SCAN+rVV10": -0.48, "rev-vdW-DF2": -0.4, "optB88-vdW": -0.57, "spread": "0.17 eV (35%)"}, "vibrations": "estimated", "desorption": {"log10_rate_constant_per_second": {"r²SCAN+rVV10": ["at once", "at once", "at once"], "rev-vdW-DF2": ["at once", "at once", "at once"], "optB88-vdW": [12.8, "at once", "at once"]}}}, "notes_on_the_results": {"doubts": ["The whole precursor also has a lower state between the inhibitors. In r²SCAN+rVV10 it lies at -1.43 eV from the gas, and a held structure on that way in at +0.02. The rates don't wait in it, and so may be too high where it's cool.", "The search met a form of the layer that lies 0.19 eV below the one that it was given, and its energies count from that."]}}, "SiO₂": "It wasn't calculated, since this layer isn't shown to stay at any of these temperatures, by any of the methods."}, "comparison": {"about": "These are calculated steps on ideal slabs, and no forecast of whether or where a film grows, even where the methods agree. A rule that we built on such steps called 22 of 50 published cases of selective deposition rightly (44%), where always saying “no selectivity” gets 25. What follows comes from the same states as the rates above. The precursor's uptake is how often an empty site gains it for at least a second. Where the bound molecule stays that long, every collision is assumed to count, less any that a calculated saddle before that state turns back. Otherwise it's the collisions times the chance of its likeliest reaction that leaves its central atom there. It has a range where a product can fall back or carry that atom off, or where the whole molecule, if it ignored its neighbours, would fill most sites but leaves within a second, as the further step that uses that state up takes a second or no time. Where r²SCAN+rVV10 has a by-product leave within that second, its calculated exit is the further step, and gives no range. By our own criterion the inhibitor stays where a lone molecule takes the layer's form within 100 s at 100 Pa, and then can't return to the gas within a second. A form that loses an H to a metal, or an acidic one to a bare metallic nitride's N or a metal's adsorbed O (whose hop to the metal is assumed), stays instead unless it's over 0.2 eV uphill in free energy, with that H adsorbed or gone as H₂ at 0.1 Pa, and always where we lack the H's energy. The layer is then taken to be complete, unless heat removes one of its molecules, or takes one over the top of a scission on a metal (other than a β hydrogen's), within a second, which may only thin it, and the precursor then has no rate. Nor has it where a form that wouldn't last crosses such a top, or loses one of two fragments other than H, sooner than it returns to the gas. Otherwise, where no form stays the surface is taken to be clean, though a few molecules may still break there, and where only another form does, whose layer wasn't calculated, the precursor has no rate. A layer is full by our own cut-off on what a further molecule gains, and a missing molecule's site is as it was before the inhibitor came. Further bonds, cross-links and reactions of a molecule's leftover ligands are left out, and only a few sorts of loss were searched. A form that has given off a by-product is assumed not to return, though on a hydroxylated oxide it might, by taking a neighbouring OH's proton.", "the_inhibitor's_fate": {"TiN(100)": {"note": "These leave out a possible way of decomposing, which wasn't searched.", "r²SCAN+rVV10": ["stays", "stays", "stays unless it decomposes"], "rev-vdW-DF2": ["stays", "stays", "stays unless it decomposes"], "optB88-vdW": ["stays", "stays", "stays unless it decomposes"]}, "SiO₂": {"r²SCAN+rVV10": ["reacts too slowly to stay", "reacts too slowly to stay", "reacts too slowly to stay"], "rev-vdW-DF2": ["reacts too slowly to stay", "reacts too slowly to stay", "reacts too slowly to stay"], "optB88-vdW": ["reacts too slowly to stay", "reacts too slowly to stay", "reacts too slowly to stay"], "HSE06-D3(BJ)": ["reacts too slowly to stay", "reacts too slowly to stay", "reacts too slowly to stay"], "ωB97M-V": ["reacts too slowly to stay", "reacts too slowly to stay", "reacts too slowly to stay"]}}, "log10_of_the_precursor's_uptake_on_TiN(100)_over_that_on_SiO₂": {"without the inhibitor": {"r²SCAN+rVV10": ["2.2 to 4.6", "2.8 to 4.7", "3.2 to 4.7"], "rev-vdW-DF2": ["3.4 to 6.5", "3.8 to 6.2", "4.0 to 6.0"], "optB88-vdW": ["2.3 to 5.2", "2.9 to 5.1", "3.2 to 5.1"], "spread": [1.9, 1.5, 1.3]}}, "at_400_C": {"the inhibitor": "By r²SCAN+rVV10, on TiN(100) the inhibitor stays, and on SiO₂ it reacts too slowly to stay. On TiN(100) the layer's form lasts only if the H that it loses is carried off. On TiN(100) the layer may decompose far sooner than calculated, by a scission that wasn't searched.", "without the inhibitor": "By r²SCAN+rVV10, on TiN(100) the precursor binds by 4.9 eV and stays, and is assumed to be taken up at every collision, which is an upper limit, as any barrier on its way in is left out. On SiO₂ the precursor is taken up by reacting (O–H* + MoO₂Br₂ → O–MoO₂Br* + HBr), at about 10^-1 s⁻¹, or at about 10^1 s⁻¹ if the product of another path (O–H* + MoO₂Br₂ → O–MoOBr₂(OH)*), which can fall back, is used up at once. Its calculated uptake is at least tenfold faster on TiN(100) by all 3 methods."}}, "run_times": {"about": "Measured hours of all the calculations that this pair draws on, most of which other records share. A card is a GPU.", "programs": ["dft", "dft", "PET-MAD-S 1.6.0", "simple-dftd3 1.7"], "r²SCAN+rVV10": {"core_hours": 2093.09}, "rev-vdW-DF2": {"core_hours": 257.77}, "optB88-vdW": {"core_hours": 255.64}, "HSE06-D3(BJ)": {"core_hours": 0.3, "card_hours": 0.13}, "ωB97M-V": {"core_hours": 0.82, "card_hours": 0.23}, "searches, and other runs": {"core_hours": 982.11, "card_hours": 0.25}}}